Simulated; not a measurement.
{"formula": "WTe2", "space_group": "Pmn2_1", "property": "the optical frequencies, with the atoms that move in each", "method": {"name": "lattice dynamics at Γ, starting from the crystal as relaxed in r²SCANh", "program": "our DFT code", "as_run": ["Our DFT code calculated the vibrations at Γ by perturbation theory in r²SCANh, for the relaxed crystal. The force constants come from a coarser k-mesh than usual, on which soft polar vibrations come out too soft."], "in_general": "The harmonic frequencies at the zone centre of the primitive cell are calculated in the ground state's own method and magnetic order, for a metal or an insulator. They leave out the longitudinal shift, anharmonicity and the rest of the zone, so they can't show that a crystal is stable. Against 15 or more crystals' measurements, r²SCAN's and HSE06's highest frequency was typically 2 or 3% off, more if soft. Our DFT code gives the force constants, or VASP the forces on displaced atoms, from which our own scripts take them. The scripts impose the crystal's symmetry and the acoustic sum rule, and find the modes."}, "caution": "Some of these results are doubtful; see the notes after them.", "values": {"lowest_optical_vibration_at_Γ_in_cm⁻¹": null, "highest_vibration_at_Γ_without_the_longitudinal_shift_in_cm⁻¹": null}, "structure": {"cell": {"a": 3.499, "b": 6.294, "c": 15.13}, "sites": [["W", "2a", 0, 0.0703, 0], ["W", "2a", 0, 0.5731, 0.4871], ["Te", "2a", 0, 0.1783, 0.3972], ["Te", "2a", 0, 0.3307, 0.8573], ["Te", "2a", 0, 0.6755, 0.0899], ["Te", "2a", 0, 0.8334, 0.6298]], "relaxed_in": "r²SCANh", "starting_structure": "a calculated one from the Materials Project"}, "notes_on_the_results": {"notes": ["Our DFT code calculated the vibrations at Γ by perturbation theory in r²SCANh, for the relaxed crystal. The force constants come from a coarser k-mesh than usual, on which soft polar vibrations come out too soft.", "This tool's values are printed only as calculated, and are too unsure to count as results. It has a soft vibration that may be polar, which may need a finer k-mesh than is used for a cell of this size.", "Optical vibrations at Γ in cm⁻¹, each with the element that has the largest share of its kinetic energy: 3 (58% Te), 14 (58% Te), 19 (58% Te), 79 (53% W), 79 (54% W), 86 (84% Te), 89 (85% Te), 112 (100% Te), 112 (99% Te), 116 (93% Te), 117 (92% Te), 122 (85% Te), 123 (84% Te), 130 (94% Te), 132 (94% Te), 136 (82% Te), 138 (95% Te), 138 (82% Te), 139 (94% Te), 152 (54% Te), 154 (53% Te), 161 (51% W), 161 (50% W), 166 (85% Te), 167 (85% Te), 178 (59% Te), 179 (60% Te), 219 (74% W), 220 (76% W), 222 (75% W), 223 (72% W), 246 (51% W), 247 (52% W).", "The lowest frequency is too near zero to tell whether the crystal would distort, since for such a vibration a real one under 20 cm⁻¹ can't be told from an imaginary one.", "Each element's frequency in cm⁻¹, if one of its atoms moved in every primitive cell, all in step, with the other atoms held, as a root mean square over sites and directions: W 163 and Te 135. That leaves out the forces between an atom and its own copies, the nearest 3.5 Å away, so an atom that moved alone could be far faster. The root mean square of all the frequencies at Γ, with the three acoustic ones as zero, is 145 cm⁻¹."]}, "run_times": {"this_calculation": ["Our DFT code, r²SCANh DFPT Γ-point phonons with their ground state (12 atoms, 18 k-points): 47 min on 16 vCPUs (Intel Xeon)."]}}